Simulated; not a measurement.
{"formula": "Zr8Bi", "space_group": "I4/mmm", "property": "relaxed structure and formation energy", "method": {"name": "r²SCAN", "program": "our DFT code", "known_error": "On alloys and other crystals with few anions or none in our tests, it missed measured formation enthalpies by 0.05 eV per atom and volumes by 1.5% on average. Its competing phases and elements may have used any of our builds. Put on one zero, their energies agreed within 0.13 meV per atom in nine of ten, but about one magnetic run in fifty ended in another state."}, "notes": ["A learned potential took the relaxation's first steps, and DFT finished it. No distortion of lower symmetry was looked for, except any that an order of spins or orbitals brings, so the crystal may be unstable against one.", "The values with spin–orbit coupling rest on a further run, with no atom moved. All the others leave it out. In our tests on six compounds, our DFT code and VASP differed by 0.01 eV per atom on average in the coupling's effect on the formation energy.", "The hull is built from a list of measured and predicted phases of these elements, in the same method. Most of those were relaxed by a learned potential and then loosely by DFT, which in a few left the potential's cell as it was.", "In our tests the cohesive energies of 22 transition metals missed by 0.4 eV per atom on average, and a compound carries its elements' errors in proportion.", "Without spin–orbit coupling, which lowers free atoms of Tl, Pb, Bi and Po, the cohesive energy is too high.", "The states at the Fermi level are averaged over about 0.1 eV.", "A label such as Zr1 counts that element's sites, in the structure's order.", "The formation energy is relative to ω-Zr (lower in r²SCAN than its usual form) and rhombohedral Bi.", "Our list of phases has no other structure of this formula, so none was compared."], "values": {"formation_energy_eV_per_atom": -0.103, "energy_above_hull_meV_per_atom": 41, "cohesive_energy_eV_per_atom": 5.41, "band_gap_eV": 0.0, "states_at_fermi_level_per_eV_per_atom": 1.12, "unenhanced_sommerfeld_coefficient_mJ_per_K2_per_mol_of_atoms": 2.64, "density_g_per_cm3": 7.42, "volume_Å3_per_atom": 23.35, "magnetic_order": "none", "formation_energy_with_spin_orbit_eV_per_atom": -0.09, "band_gap_with_spin_orbit_eV": 0.0, "states_at_fermi_level_with_spin_orbit_per_eV_per_atom": 1.1, "dimensions_of_bonding": 3, "is_polar": false, "nearest_neighbours_Å": {"Zr–Zr": 3.12, "Zr–Bi": 3.2}, "neighbours": {"Zr1": "10 Zr at 3.12 to 3.35 Å and 2 Bi at 3.20 Å [cuboctahedron]", "Zr2": "11 Zr at 3.15 to 3.27 Å and 1 Bi at 3.32 Å [cuboctahedron]", "Bi": "12 Zr (8 at 3.20 and 4 at 3.32 Å) [cuboctahedron]"}, "lowest_mixture_of_other_formulas": [{"formula": "Zr", "share_of_atoms": 0.556}, {"formula": "Zr3Bi", "space_group": "I-4", "share_of_atoms": 0.444, "formation_energy_eV_per_atom": -0.324, "structure_is_from": "the Materials Project"}], "energy_above_that_mixture_meV_per_atom": 41}, "structure": {"cell": {"a": 9.897, "c": 4.291}, "sites": [["Zr", "8h", 0.3307, 0.3307, 0], ["Zr", "8i", 0.3351, 0, 0], ["Bi", "2a", 0, 0, 0]], "relaxed_in": "r²SCAN", "before_relaxation": {"source": "a calculated one from the Alexandria database", "space_group": "I4/mmm", "cell": {"a": 9.973, "c": 4.231}, "sites": [["Zr", "8h", 0.3301, 0.3301, 0], ["Zr", "8i", 0.3356, 0, 0], ["Bi", "2a", 0, 0, 0]]}}, "notes_on_the_results": {"notes": ["No lower state came from starting with parallel or opposed spins."]}, "run_times": {"relaxation_and_ground_state": ["The learned potential PET-MAD, first guess at the structure, which DFT may not use (9 atoms): 16 s on 4 vCPUs (Intel Xeon).", "Our DFT code, r²SCAN single point, 18 runs: from 9 s (9 atoms, 160 k-points, spin-polarised, light settings) to 49 s (18 atoms, 80 k-points, spin-polarised, light settings) on 4 vCPUs, summing to 6.7 min.", "Our DFT code, r²SCAN relaxation (9 atoms, 180 k-points, 7 steps): 28 s on 4 vCPUs (Intel Xeon Platinum 8259CL).", "Our DFT code, r²SCAN single point with band energies (9 atoms, 192 k-points, bands at 129 k-points): 19 s on 4 vCPUs (Intel Xeon 6975P-C).", "Our DFT code, r²SCAN single point with density of states (9 atoms, 81 k-points, 648-point k-mesh for the density of states): 13 s on 4 vCPUs (Intel Xeon 6975P-C).", "Our DFT code, r²SCAN+SOC single point with density of states (9 atoms, 81 k-points, 648-point k-mesh for the density of states): 3 s on one H100 GPU.", "Together these used 32 vCPU-minutes and 3 s of an H100."]}}